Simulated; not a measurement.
{"material": "amorphous Hf₅₁Zr₃₉Ti₁₀ oxide", "family": "amorphous high-κ oxides", "design": {"base": "Hf", "second": "Ti", "second_percent": 10, "third": "Zr", "third_percent": 39, "fourth": null, "fourth_percent": 0, "nitrogen": 0}, "nominal_atomic_percent": {"Hf": 17.0, "O": 66.67, "Ti": 3.33, "Zr": 13.0}, "method": "One cell of this glass, which learned potentials quenched from the melt and DFT then relaxed. One cell's values scatter about the glass's. Springs kept the hot anions from pairing. So fast a quench leaves more disorder than a real glass has, and the composition may really crystallise or unmix. VASP then calculated the cells in r²SCAN+rVV10 at one k-point, without spin. A cell counts as relaxed if no force is over 0.15 eV/Å. A learned potential proposes how the ions follow a strain or a field, and directions in which it slides are pinned. That can leave one cell's modulus a fifth too high. The moduli are Voigt's averages, an upper bound. Neighbours are counted within 1.32 times the cation's usual distance to its three nearest anions, and their means are over the cations. The mean bond length averages each kind of bond's median. The formation energy is from the elements' crystals and molecules, whose runs had their own cutoff and k-meshes, with no correction. The electrons' responses are plain r²SCAN's. The spectrum is of independent electrons on a finer mesh, with the empty bands raised by HSE06's shift. Tauc's line is fitted where α is 30,000 to 200,000 per cm, and no gap is given where it ends well below the cells' lowest transitions. The index is at 633 nm, from ε∞ in a finite field, with that spectrum's dispersion.", "check_against_measurements": {"summary": "Against measurements on dense films and bulk glasses of oxides and oxynitrides, this method's mean error, and its root-mean-square error in a change, were: density 1% low and 5% (45 cases); Young's modulus 18% low and 21% (29 cases); index 1% high and 3% (34 cases); dielectric constant κ 3% low and 37% (76 cases); Tauc gap 13% low and 23% (31 cases, and 1 with no value). Over amorphous materials of all sorts, they were 1% high and 2% for 50 bond lengths, and 1% high and 13% for 53 coordination numbers. No formation energy or thermal conductivity was compared.", "properties": {"density": {"bar": "met", "least_change_taken_as_resolved": "12%"}, "Young's modulus": {"bar": "missed, with an error in a change of 21% (23% among films), against a bar of 11% and 64% for predicting no change", "least_change_taken_as_resolved": "26%"}, "refractive index": {"bar": "missed, with an error in a change of 4.1% among films, against a bar of 3.5% and 19% for predicting no change", "least_change_taken_as_resolved": "7%"}, "dielectric constant κ": {"bar": "missed, with an error in a change of 37% (45% among films), against a bar of 15% and 90% for predicting no change", "least_change_taken_as_resolved": "57%"}, "Tauc gap": {"bar": "missed, with an error in a change of 23%, against a bar of 9% and 39% for predicting no change", "least_change_taken_as_resolved": "26%"}, "mean bond length": {"bar": "missed, with an error in a change of 2.7% among films, against a bar of 2% and 22% for predicting no change", "least_change_taken_as_resolved": "4%"}, "mean coordination number": {"bar": "missed, with an error in a change of 13% (15% among films), against a bar of 10% and 69% for predicting no change", "least_change_taken_as_resolved": "17%"}}}, "known_limit": "In the comparison with measurements, five of nine films with much La or Zr had a calculated κ of 1.6 to 1.8 times the measured one, though two of LaLuO₃ had a third too little. So a rise in κ that comes from adding either may not be real.", "atoms_in_the_cell": {"Hf": 17, "O": 66, "Ti": 3, "Zr": 13}, "density_g_per_cm3": 7.513, "youngs_modulus_gpa": 97.364, "mean_coordination": 6.394, "mean_bond_length_angstrom": 2.114, "formation_energy_ev_per_atom": -3.641, "static_dielectric_constant": 26.07, "refractive_index": 2.176, "tauc_gap_ev": 4.67, "bulk_modulus_gpa": 77.444, "shear_modulus_gpa": 37.724, "electronic_dielectric_constant": 4.576, "hse06_gap_between_levels_at_gamma_ev": 4.631, "failures": [], "structure_from_the_learned_potential": {"cubic_cell_side_angstrom": 10.682, "positions_angstrom": {"Hf": [[5.134, 3.066, 8.462], [0.87, 4.768, 3.428], [9.753, 4.237, 0.378], [8.427, 8.714, 1.274], [6.726, 0.768, 6.696], [10.023, 9.811, 6.029], [5.174, 4.728, 5.415], [8.023, 4.103, 7.523], [5.822, 7.251, 3.334], [6.174, 8.632, 9.289], [8.036, 4.125, 3.882], [0.363, 2.599, 5.683], [6.385, 5.542, 0.144], [1.686, 10.652, 4.087], [9.815, 1.588, 2.595], [2.731, 9.81, 10.082], [2.187, 4.086, 8.787]], "O": [[1.515, 5.751, 7.974], [8.819, 10.387, 2.481], [0.556, 0.501, 7.031], [0.794, 3.249, 10.0], [5.685, 0.993, 2.093], [2.854, 4.599, 3.367], [6.494, 4.472, 9.105], [0.935, 0.637, 2.214], [7.616, 7.326, 10.483], [3.291, 10.106, 8.258], [7.227, 3.417, 5.593], [6.975, 2.287, 7.971], [4.651, 1.789, 6.774], [7.913, 4.543, 0.95], [5.046, 6.479, 1.606], [5.69, 0.322, 4.94], [7.888, 2.117, 3.163], [0.969, 4.549, 5.515], [7.409, 9.941, 10.592], [9.069, 5.838, 7.662], [3.431, 0.704, 0.632], [0.62, 6.633, 4.203], [3.075, 3.068, 1.214], [9.018, 3.363, 9.292], [2.175, 7.87, 9.674], [10.309, 6.032, 10.346], [2.662, 7.444, 6.563], [6.354, 5.235, 3.754], [6.25, 10.388, 8.196], [10.531, 0.803, 4.533], [9.101, 8.171, 5.076], [3.471, 0.562, 3.232], [0.319, 3.204, 1.785], [1.366, 2.714, 7.519], [9.245, 1.669, 0.528], [4.043, 4.569, 7.449], [10.038, 3.231, 4.023], [9.516, 2.776, 6.911], [7.818, 7.283, 2.673], [2.321, 9.006, 1.365], [5.306, 3.976, 1.067], [2.243, 1.776, 5.172], [0.88, 9.111, 4.998], [10.496, 8.171, 7.38], [4.676, 9.28, 10.613], [7.805, 8.187, 7.986], [10.018, 8.678, 10.499], [8.733, 5.702, 4.994], [6.323, 8.151, 5.186], [4.441, 6.459, 4.873], [4.766, 3.026, 4.333], [8.908, 0.528, 8.459], [1.571, 5.904, 1.613], [3.238, 5.212, 10.064], [4.159, 8.583, 3.525], [10.204, 8.067, 2.231], [3.219, 10.3, 5.655], [6.364, 9.227, 2.403], [3.354, 2.358, 9.024], [1.216, 0.603, 9.757], [5.235, 6.813, 9.593], [8.182, 0.037, 5.503], [9.658, 5.311, 2.619], [6.542, 5.535, 6.692], [4.917, 8.097, 7.579], [5.758, 1.919, 10.167]], "Ti": [[4.795, 2.184, 1.009], [4.167, 1.453, 4.741], [9.486, 6.957, 3.598]], "Zr": [[4.386, 9.844, 1.94], [3.491, 5.077, 1.575], [2.677, 0.968, 7.321], [7.139, 0.234, 3.469], [0.863, 6.686, 6.257], [0.927, 7.603, 0.813], [10.419, 1.827, 8.648], [7.695, 1.106, 9.926], [9.433, 7.399, 9.015], [4.219, 8.453, 5.698], [1.622, 1.829, 0.705], [3.502, 6.789, 8.5], [7.718, 7.117, 6.258]]}}, "structure_relaxed_by_dft": {"cubic_cell_side_angstrom": 10.62, "positions_angstrom": {"Hf": [[5.014, 3.145, 8.45], [0.972, 4.701, 3.425], [9.744, 4.24, 0.483], [8.419, 8.629, 1.263], [6.711, 0.93, 6.61], [9.899, 9.76, 6.06], [4.743, 4.746, 5.26], [7.94, 4.039, 7.519], [5.806, 7.193, 3.321], [6.211, 8.652, 9.186], [7.776, 3.869, 4.009], [0.299, 2.546, 5.629], [6.385, 5.558, 0.151], [1.638, 10.542, 4.039], [9.719, 1.543, 2.57], [2.713, 9.735, 9.967], [2.047, 4.184, 8.688]], "O": [[1.414, 5.853, 7.856], [8.767, 10.27, 2.484], [0.526, 0.55, 6.951], [0.778, 3.272, 9.984], [5.656, 0.897, 2.084], [3.069, 4.774, 3.524], [6.409, 4.526, 9.057], [0.909, 0.594, 2.165], [7.637, 7.281, 10.383], [3.334, 10.034, 8.157], [7.221, 2.978, 5.66], [6.868, 2.32, 8.06], [4.575, 1.891, 6.752], [7.882, 4.543, 0.971], [5.032, 6.485, 1.567], [5.587, 0.242, 4.987], [7.763, 1.972, 3.131], [1.038, 4.406, 5.415], [7.413, 9.888, 10.517], [8.905, 5.832, 7.607], [3.409, 0.697, 0.6], [0.647, 6.552, 4.173], [3.069, 3.029, 1.397], [8.951, 3.396, 9.273], [2.223, 7.789, 9.631], [10.319, 5.993, 10.292], [2.742, 7.573, 6.549], [6.181, 5.136, 3.767], [6.242, 10.434, 8.141], [10.43, 0.74, 4.489], [9.173, 7.921, 5.249], [3.415, 0.537, 3.179], [0.381, 3.144, 1.846], [1.324, 2.734, 7.472], [9.218, 1.675, 0.505], [3.892, 4.657, 7.344], [9.839, 3.191, 3.994], [9.443, 2.778, 6.914], [7.799, 7.155, 2.643], [2.348, 8.943, 1.357], [5.309, 3.952, 1.063], [2.184, 1.792, 5.061], [0.868, 9.01, 5.055], [10.528, 8.276, 7.463], [4.667, 9.257, 10.483], [7.832, 8.191, 7.888], [10.017, 8.626, 10.456], [8.574, 5.537, 4.887], [6.428, 8.2, 5.033], [4.444, 6.616, 4.894], [4.79, 2.94, 4.238], [8.827, 0.56, 8.365], [1.651, 5.796, 1.6], [3.308, 5.124, 9.943], [4.173, 8.602, 3.526], [10.164, 7.99, 2.257], [3.13, 10.316, 5.615], [6.352, 9.085, 2.304], [3.249, 2.429, 9.005], [1.247, 0.613, 9.626], [5.235, 6.854, 9.547], [8.101, 10.607, 5.463], [9.787, 5.292, 2.492], [6.404, 5.277, 6.504], [5.111, 7.998, 7.445], [5.648, 1.925, 10.129]], "Ti": [[4.766, 2.151, 1.075], [4.081, 1.413, 4.678], [9.42, 6.767, 3.58]], "Zr": [[4.354, 9.746, 1.863], [3.556, 5.043, 1.575], [2.635, 1.007, 7.313], [7.064, 0.063, 3.484], [0.9, 6.948, 6.174], [0.942, 7.526, 0.844], [10.335, 1.848, 8.635], [7.585, 1.125, 9.84], [9.427, 7.354, 8.952], [4.321, 8.596, 5.67], [1.636, 1.824, 0.697], [3.573, 6.764, 8.401], [7.555, 6.981, 6.252]]}}, "run_times": ["melt and quench on the learned potential PET-MAD-S 1.6 (with VASP's single points, to correct its pressure), 6 runs (99 to 102 atoms): 6,992 to 10,559 s each on 4 vCPUs (AMD EPYC).", "r²SCAN+rVV10 relaxation in VASP, 6 runs (99 to 102 atoms): 496 to 1,968 s each on 16 vCPUs (AMD EPYC, Intel Xeon).", "r²SCAN response to a field in VASP, 4 runs (99 to 102 atoms): 1,335 to 2,331 s each on 16 vCPUs (AMD EPYC).", "r²SCAN+rVV10 force constants in VASP, 4 runs (99 to 102 atoms): 748 to 1,079 s each on 16 vCPUs (AMD EPYC, Intel Xeon).", "r²SCAN+rVV10 elastic constants in VASP, 6 runs (99 to 102 atoms): 990 to 3,731 s each on 16 vCPUs (AMD EPYC).", "HSE06 levels in VASP, 4 runs (99 to 102 atoms): 290 to 341 s each on 16 vCPUs (AMD EPYC, Intel Xeon).", "r²SCAN optical spectrum in VASP, 4 runs (99 to 102 atoms): 870 to 1,063 s each on 16 vCPUs (AMD EPYC)."]}